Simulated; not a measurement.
{"series": "On surfaces of ZrF₄, Hhfac hands one hfac to a metal atom, and leaves with one of the surface's halogen atoms", "what_changes": "the face or the site", "about": "These values are gathered from the members' own records, and the series may have further members that aren't given here. A pair of members is compared in the methods that have both. The methods disagree on it if two put it in opposite orders, each by more than any stated margin, and it's otherwise too close to tell if one is within that margin. Signs are counted likewise. A percentage is null where the mean size is within the margin. Agreement between methods doesn't show that they're right.", "quantities": [{"quantity": "the barrier from the lowest earlier minimum on the surface to the saddle, in eV", "methods_and_checks": ["A model of a step in thermal atomic layer etching. Materials and reagents are varied systematically, so this pair needn't be a known or workable etch. A star marks what is bound to the surface. Each gas is the one written molecule, though some would condense or form dimers, as those of Al and Ga do strongly. Plane-wave PAW DFT on slabs in the DFT code, with no zero-point terms. A learned potential proposed the structures, r²SCAN+rVV10 converged them, and any other method is a single point on those. This sort missed our check against the temperatures at which chlorosilanes begin to exchange Cl for F on fluoride powders, which tests only an order. Over 14 cases, the path's highest point over the free reagent in r²SCAN+rVV10 put 16 of 22 like pairs (73%) in the measured order, where the mark was 75% and chance gives 50%. No other reagent or sort of surface was tested. Si(CH₃)₄, which doesn't react, lay above SiCl₄ on 5 of the 5 fluorides that have both values, where the mark was 5 of 6. No single step's measured barrier was found. RPBE has no dispersion term, so can put a state that dispersion binds, as it does a large adsorbed molecule, far too high. The methods' agreement is therefore also counted without it. A search with twice the effort and another seed led DFT to a highest saddle or a product over 0.1 eV lower in 8 of 28 repeated cases (by up to 1.19 eV), and to another sort of outcome in 3. On bare oxides alone, it found a lower one in 4 of 7. "], "members": [{"member": "amorphous ZrF₄", "note": "F* + Hhfac → hfac* + HF. hfac is hexafluoroacetylacetonate. H goes to a terminal F that isn't bonded to that Zr atom. In r²SCAN+rVV10 this path's own products lie 0.6 eV above the saddle. Its path's highest saddle is another motion's."}, {"member": "β-ZrF₄(-111)", "note": "F* + Hhfac → hfac* + HF. hfac is hexafluoroacetylacetonate. H goes to a terminal F of the same Zr atom. Its own record lists a doubt. It counts from the gas bound at another site.", "r²SCAN+rVV10": 0.86, "HSE06-D3(BJ)": 0.92, "rev-vdW-DF2": 0.89, "RPBE": 0.88, "ωB97M-V": 0.93}, {"member": "β-ZrF₄(100)", "note": "F* + Hhfac → hfac* + HF. hfac is hexafluoroacetylacetonate. H goes to a terminal F of the same Zr atom. In r²SCAN+rVV10 this path's own products lie 0.2 eV above the saddle.", "r²SCAN+rVV10": 0.6, "HSE06-D3(BJ)": 0.63, "rev-vdW-DF2": 0.57, "RPBE": 0.62, "ωB97M-V": 0.62}, {"member": "β-ZrF₄(100) with one added ZrF₄ unit", "note": "F* + Hhfac → hfac* + HF. hfac is hexafluoroacetylacetonate. H goes to a terminal F of the same Zr atom. A learned potential found a lower route with no saddle. Its path's highest saddle is another motion's."}], "agreement": {"margin": 0.03, "all methods but RPBE": {"on_each_member's_sign": {"agree": 2, "disagree": 0}, "on_each_pair's_order": {"agree": 1, "disagree": 0}}, "all methods": {"on_each_member's_sign": {"agree": 2, "disagree": 0}, "on_each_pair's_order": {"agree": 1, "disagree": 0}}, "HSE06-D3(BJ) against r²SCAN+rVV10": {"on_each_member's_sign": {"agree": 2, "disagree": 0}, "on_each_pair's_order": {"agree": 1, "disagree": 0}, "mean_difference": 0.045, "mean_absolute_difference_as_percent_of_the_mean_size": 6.2, "mean_absolute_difference_in_changes_between_members_as_percent_of_their_mean_size": 11.5}, "rev-vdW-DF2 against r²SCAN+rVV10": {"on_each_member's_sign": {"agree": 2, "disagree": 0}, "on_each_pair's_order": {"agree": 1, "disagree": 0}, "mean_difference": 0.0, "mean_absolute_difference_as_percent_of_the_mean_size": 4.1, "mean_absolute_difference_in_changes_between_members_as_percent_of_their_mean_size": 23.1}, "ωB97M-V against r²SCAN+rVV10": {"on_each_member's_sign": {"agree": 2, "disagree": 0}, "on_each_pair's_order": {"agree": 1, "disagree": 0}, "mean_difference": 0.045, "mean_absolute_difference_as_percent_of_the_mean_size": 6.2, "mean_absolute_difference_in_changes_between_members_as_percent_of_their_mean_size": 19.2}, "RPBE against r²SCAN+rVV10": {"on_each_member's_sign": {"agree": 2, "disagree": 0}, "on_each_pair's_order": {"agree": 1, "disagree": 0}, "mean_difference": 0.02, "mean_absolute_difference_as_percent_of_the_mean_size": 2.7, "mean_absolute_difference_in_changes_between_members_as_percent_of_their_mean_size": 0.0}}}, {"quantity": "the largest rise on the whole way from the reactants to the products, any desorption included, in eV", "methods_and_checks": ["A model of a step in thermal atomic layer etching. Materials and reagents are varied systematically, so this pair needn't be a known or workable etch. A star marks what is bound to the surface. Each gas is the one written molecule, though some would condense or form dimers, as those of Al and Ga do strongly. Plane-wave PAW DFT on slabs in the DFT code, with no zero-point terms. A learned potential proposed the structures, r²SCAN+rVV10 converged them, and any other method is a single point on those. This sort missed our check against the temperatures at which chlorosilanes begin to exchange Cl for F on fluoride powders, which tests only an order. Over 14 cases, the path's highest point over the free reagent in r²SCAN+rVV10 put 16 of 22 like pairs (73%) in the measured order, where the mark was 75% and chance gives 50%. No other reagent or sort of surface was tested. Si(CH₃)₄, which doesn't react, lay above SiCl₄ on 5 of the 5 fluorides that have both values, where the mark was 5 of 6. No single step's measured barrier was found. RPBE has no dispersion term, so can put a state that dispersion binds, as it does a large adsorbed molecule, far too high. The methods' agreement is therefore also counted without it. A search with twice the effort and another seed led DFT to a highest saddle or a product over 0.1 eV lower in 8 of 28 repeated cases (by up to 1.19 eV), and to another sort of outcome in 3. On bare oxides alone, it found a lower one in 4 of 7. "], "members": [{"member": "amorphous ZrF₄", "note": "F* + Hhfac → hfac* + HF. hfac is hexafluoroacetylacetonate. H goes to a terminal F that isn't bonded to that Zr atom. In r²SCAN+rVV10 this path's own products lie 0.6 eV above the saddle. Its path ends far above the lowest product."}, {"member": "β-ZrF₄(-111)", "note": "F* + Hhfac → hfac* + HF. hfac is hexafluoroacetylacetonate. H goes to a terminal F of the same Zr atom. Its own record lists a doubt. It counts from the gas bound at another site.", "r²SCAN+rVV10": 0.91, "HSE06-D3(BJ)": 0.92, "rev-vdW-DF2": 0.89, "RPBE": 1.18, "ωB97M-V": 0.93}, {"member": "β-ZrF₄(100)", "note": "F* + Hhfac → hfac* + HF. hfac is hexafluoroacetylacetonate. H goes to a terminal F of the same Zr atom. In r²SCAN+rVV10 this path's own products lie 0.2 eV above the saddle. In r²SCAN+rVV10 it is the leaving molecule's desorption (with any later settling of the surface), after the exchange, from the most strongly bound state that a separate search found, into which no path was calculated. Along the path alone it's 0.81 eV.", "r²SCAN+rVV10": 0.91, "HSE06-D3(BJ)": 0.69, "rev-vdW-DF2": 0.7, "RPBE": 1.03, "ωB97M-V": 0.82}, {"member": "β-ZrF₄(100) with one added ZrF₄ unit", "note": "F* + Hhfac → hfac* + HF. hfac is hexafluoroacetylacetonate. H goes to a terminal F of the same Zr atom. A learned potential found a lower route with no saddle. Its path's highest saddle is another motion's."}], "agreement": {"margin": 0.03, "all methods but RPBE": {"on_each_member's_sign": {"agree": 2, "disagree": 0}, "on_each_pair's_order": {"agree": 0, "disagree": 0, "too_close_to_tell": 1}}, "all methods": {"on_each_member's_sign": {"agree": 2, "disagree": 0}, "on_each_pair's_order": {"agree": 0, "disagree": 0, "too_close_to_tell": 1}}, "HSE06-D3(BJ) against r²SCAN+rVV10": {"on_each_member's_sign": {"agree": 2, "disagree": 0}, "on_each_pair's_order": {"agree": 0, "disagree": 0, "too_close_to_tell": 1}, "mean_difference": -0.105, "mean_absolute_difference_as_percent_of_the_mean_size": 12.6, "mean_absolute_difference_in_changes_between_members_as_percent_of_their_mean_size": null}, "rev-vdW-DF2 against r²SCAN+rVV10": {"on_each_member's_sign": {"agree": 2, "disagree": 0}, "on_each_pair's_order": {"agree": 0, "disagree": 0, "too_close_to_tell": 1}, "mean_difference": -0.115, "mean_absolute_difference_as_percent_of_the_mean_size": 12.6, "mean_absolute_difference_in_changes_between_members_as_percent_of_their_mean_size": null}, "ωB97M-V against r²SCAN+rVV10": {"on_each_member's_sign": {"agree": 2, "disagree": 0}, "on_each_pair's_order": {"agree": 0, "disagree": 0, "too_close_to_tell": 1}, "mean_difference": -0.035, "mean_absolute_difference_as_percent_of_the_mean_size": 6.0, "mean_absolute_difference_in_changes_between_members_as_percent_of_their_mean_size": null}, "RPBE against r²SCAN+rVV10": {"on_each_member's_sign": {"agree": 2, "disagree": 0}, "on_each_pair's_order": {"agree": 0, "disagree": 0, "too_close_to_tell": 1}, "mean_difference": 0.195, "mean_absolute_difference_as_percent_of_the_mean_size": 21.4, "mean_absolute_difference_in_changes_between_members_as_percent_of_their_mean_size": null}}}, {"quantity": "the saddle's energy from the gas, in eV", "methods_and_checks": ["A model of a step in thermal atomic layer etching. Materials and reagents are varied systematically, so this pair needn't be a known or workable etch. A star marks what is bound to the surface. Each gas is the one written molecule, though some would condense or form dimers, as those of Al and Ga do strongly. Plane-wave PAW DFT on slabs in the DFT code, with no zero-point terms. A learned potential proposed the structures, r²SCAN+rVV10 converged them, and any other method is a single point on those. This sort missed our check against the temperatures at which chlorosilanes begin to exchange Cl for F on fluoride powders, which tests only an order. Over 14 cases, the path's highest point over the free reagent in r²SCAN+rVV10 put 16 of 22 like pairs (73%) in the measured order, where the mark was 75% and chance gives 50%. No other reagent or sort of surface was tested. Si(CH₃)₄, which doesn't react, lay above SiCl₄ on 5 of the 5 fluorides that have both values, where the mark was 5 of 6. No single step's measured barrier was found. RPBE has no dispersion term, so can put a state that dispersion binds, as it does a large adsorbed molecule, far too high. The methods' agreement is therefore also counted without it. A search with twice the effort and another seed led DFT to a highest saddle or a product over 0.1 eV lower in 8 of 28 repeated cases (by up to 1.19 eV), and to another sort of outcome in 3. On bare oxides alone, it found a lower one in 4 of 7. "], "members": [{"member": "amorphous ZrF₄", "note": "F* + Hhfac → hfac* + HF. hfac is hexafluoroacetylacetonate. H goes to a terminal F that isn't bonded to that Zr atom. In r²SCAN+rVV10 this path's own products lie 0.6 eV above the saddle. Its path's highest saddle is another motion's."}, {"member": "β-ZrF₄(-111)", "note": "F* + Hhfac → hfac* + HF. hfac is hexafluoroacetylacetonate. H goes to a terminal F of the same Zr atom. Its own record lists a doubt.", "r²SCAN+rVV10": -0.19, "HSE06-D3(BJ)": 0.04, "rev-vdW-DF2": 0.13, "RPBE": 1.18, "ωB97M-V": -0.12}, {"member": "β-ZrF₄(100)", "note": "F* + Hhfac → hfac* + HF. hfac is hexafluoroacetylacetonate. H goes to a terminal F of the same Zr atom. In r²SCAN+rVV10 this path's own products lie 0.2 eV above the saddle.", "r²SCAN+rVV10": -0.84, "HSE06-D3(BJ)": -0.51, "rev-vdW-DF2": -0.44, "RPBE": 1.03, "ωB97M-V": -0.8}, {"member": "β-ZrF₄(100) with one added ZrF₄ unit", "note": "F* + Hhfac → hfac* + HF. hfac is hexafluoroacetylacetonate. H goes to a terminal F of the same Zr atom. A learned potential found a lower route with no saddle. Its path's highest saddle is another motion's."}], "agreement": {"margin": 0.03, "all methods but RPBE": {"on_each_member's_sign": {"agree": 1, "disagree": 1}, "on_each_pair's_order": {"agree": 1, "disagree": 0}}, "all methods": {"on_each_member's_sign": {"agree": 0, "disagree": 2}, "on_each_pair's_order": {"agree": 1, "disagree": 0}}, "HSE06-D3(BJ) against r²SCAN+rVV10": {"on_each_member's_sign": {"agree": 1, "disagree": 1}, "on_each_pair's_order": {"agree": 1, "disagree": 0}, "mean_difference": 0.28, "mean_absolute_difference_as_percent_of_the_mean_size": 54.4, "mean_absolute_difference_in_changes_between_members_as_percent_of_their_mean_size": 15.4}, "rev-vdW-DF2 against r²SCAN+rVV10": {"on_each_member's_sign": {"agree": 1, "disagree": 1}, "on_each_pair's_order": {"agree": 1, "disagree": 0}, "mean_difference": 0.36, "mean_absolute_difference_as_percent_of_the_mean_size": 69.9, "mean_absolute_difference_in_changes_between_members_as_percent_of_their_mean_size": 12.3}, "ωB97M-V against r²SCAN+rVV10": {"on_each_member's_sign": {"agree": 2, "disagree": 0}, "on_each_pair's_order": {"agree": 1, "disagree": 0}, "mean_difference": 0.055, "mean_absolute_difference_as_percent_of_the_mean_size": 10.7, "mean_absolute_difference_in_changes_between_members_as_percent_of_their_mean_size": 4.6}, "RPBE against r²SCAN+rVV10": {"on_each_member's_sign": {"agree": 0, "disagree": 2}, "on_each_pair's_order": {"agree": 1, "disagree": 0}, "mean_difference": 1.62, "mean_absolute_difference_as_percent_of_the_mean_size": 314.6, "mean_absolute_difference_in_changes_between_members_as_percent_of_their_mean_size": 76.9}}}, {"quantity": "the adsorption energy, in eV", "methods_and_checks": ["A model of a step in thermal atomic layer etching. Materials and reagents are varied systematically, so this pair needn't be a known or workable etch. A star marks what is bound to the surface. Each gas is the one written molecule, though some would condense or form dimers, as those of Al and Ga do strongly. Plane-wave PAW DFT on slabs in the DFT code, with no zero-point terms. A learned potential proposed the structures, r²SCAN+rVV10 converged them, and any other method is a single point on those. This sort missed our check against the temperatures at which chlorosilanes begin to exchange Cl for F on fluoride powders, which tests only an order. Over 14 cases, the path's highest point over the free reagent in r²SCAN+rVV10 put 16 of 22 like pairs (73%) in the measured order, where the mark was 75% and chance gives 50%. No other reagent or sort of surface was tested. Si(CH₃)₄, which doesn't react, lay above SiCl₄ on 5 of the 5 fluorides that have both values, where the mark was 5 of 6. No single step's measured barrier was found. RPBE has no dispersion term, so can put a state that dispersion binds, as it does a large adsorbed molecule, far too high. The methods' agreement is therefore also counted without it. A search with twice the effort and another seed led DFT to a highest saddle or a product over 0.1 eV lower in 8 of 28 repeated cases (by up to 1.19 eV), and to another sort of outcome in 3. On bare oxides alone, it found a lower one in 4 of 7. "], "members": [{"member": "amorphous ZrF₄", "note": "F* + Hhfac → hfac* + HF. hfac is hexafluoroacetylacetonate. Its own record lists a doubt.", "r²SCAN+rVV10": -1.27, "HSE06-D3(BJ)": -1.0, "rev-vdW-DF2": -0.88, "RPBE": 0.47, "ωB97M-V": -1.26}, {"member": "β-ZrF₄(-111)", "note": "F* + Hhfac → hfac* + HF. hfac is hexafluoroacetylacetonate. Its own record lists a doubt.", "r²SCAN+rVV10": -1.06, "HSE06-D3(BJ)": -0.88, "rev-vdW-DF2": -0.76, "RPBE": 0.3, "ωB97M-V": -1.06}, {"member": "β-ZrF₄(100)", "note": "F* + Hhfac → hfac* + HF. hfac is hexafluoroacetylacetonate.", "r²SCAN+rVV10": -1.44, "HSE06-D3(BJ)": -1.14, "rev-vdW-DF2": -1.01, "RPBE": 0.41, "ωB97M-V": -1.42}, {"member": "β-ZrF₄(100) with one added ZrF₄ unit", "note": "F* + Hhfac → hfac* + HF. hfac is hexafluoroacetylacetonate. Its starting surface lies 0.1 eV above its lowest form. Its own record lists a doubt.", "r²SCAN+rVV10": -1.43, "HSE06-D3(BJ)": -1.11, "rev-vdW-DF2": -0.98, "RPBE": 0.68, "ωB97M-V": -1.43}], "agreement": {"margin": 0.03, "all methods but RPBE": {"on_each_member's_sign": {"agree": 4, "disagree": 0}, "on_each_pair's_order": {"agree": 5, "disagree": 0, "too_close_to_tell": 1}}, "all methods": {"on_each_member's_sign": {"agree": 0, "disagree": 4}, "on_each_pair's_order": {"agree": 1, "disagree": 4, "too_close_to_tell": 1}}, "HSE06-D3(BJ) against r²SCAN+rVV10": {"on_each_member's_sign": {"agree": 4, "disagree": 0}, "on_each_pair's_order": {"agree": 5, "disagree": 0, "too_close_to_tell": 1}, "mean_difference": 0.267, "mean_absolute_difference_as_percent_of_the_mean_size": 20.6, "mean_absolute_difference_in_changes_between_members_as_percent_of_their_mean_size": 34.6}, "rev-vdW-DF2 against r²SCAN+rVV10": {"on_each_member's_sign": {"agree": 4, "disagree": 0}, "on_each_pair's_order": {"agree": 5, "disagree": 0, "too_close_to_tell": 1}, "mean_difference": 0.392, "mean_absolute_difference_as_percent_of_the_mean_size": 30.2, "mean_absolute_difference_in_changes_between_members_as_percent_of_their_mean_size": 37.7}, "ωB97M-V against r²SCAN+rVV10": {"on_each_member's_sign": {"agree": 4, "disagree": 0}, "on_each_pair's_order": {"agree": 5, "disagree": 0, "too_close_to_tell": 1}, "mean_difference": 0.0075, "mean_absolute_difference_as_percent_of_the_mean_size": 0.6, "mean_absolute_difference_in_changes_between_members_as_percent_of_their_mean_size": 5.4}, "RPBE against r²SCAN+rVV10": {"on_each_member's_sign": {"agree": 0, "disagree": 4}, "on_each_pair's_order": {"agree": 1, "disagree": 4, "too_close_to_tell": 1}, "mean_difference": 1.76, "mean_absolute_difference_as_percent_of_the_mean_size": 135.8, "mean_absolute_difference_in_changes_between_members_as_percent_of_their_mean_size": 181.5}}}, {"quantity": "the reaction energy, in eV", "methods_and_checks": ["A model of a step in thermal atomic layer etching. Materials and reagents are varied systematically, so this pair needn't be a known or workable etch. A star marks what is bound to the surface. Each gas is the one written molecule, though some would condense or form dimers, as those of Al and Ga do strongly. Plane-wave PAW DFT on slabs in the DFT code, with no zero-point terms. A learned potential proposed the structures, r²SCAN+rVV10 converged them, and any other method is a single point on those. This sort missed our check against the temperatures at which chlorosilanes begin to exchange Cl for F on fluoride powders, which tests only an order. Over 14 cases, the path's highest point over the free reagent in r²SCAN+rVV10 put 16 of 22 like pairs (73%) in the measured order, where the mark was 75% and chance gives 50%. No other reagent or sort of surface was tested. Si(CH₃)₄, which doesn't react, lay above SiCl₄ on 5 of the 5 fluorides that have both values, where the mark was 5 of 6. No single step's measured barrier was found. RPBE has no dispersion term, so can put a state that dispersion binds, as it does a large adsorbed molecule, far too high. The methods' agreement is therefore also counted without it. A search with twice the effort and another seed led DFT to a highest saddle or a product over 0.1 eV lower in 8 of 28 repeated cases (by up to 1.19 eV), and to another sort of outcome in 3. On bare oxides alone, it found a lower one in 4 of 7. "], "members": [{"member": "amorphous ZrF₄", "note": "F* + Hhfac → hfac* + HF. hfac is hexafluoroacetylacetonate. The surface after is in the lowest form that was found with the ligand on that atom, and not the path's own. Its own record lists a doubt.", "r²SCAN+rVV10": -0.37, "rev-vdW-DF2": -0.18, "RPBE": 0.44, "HSE06-D3(BJ)": -0.34, "ωB97M-V": -0.41}, {"member": "β-ZrF₄(-111)", "note": "F* + Hhfac → hfac* + HF. hfac is hexafluoroacetylacetonate. Its own record lists a doubt.", "r²SCAN+rVV10": -0.15, "HSE06-D3(BJ)": -0.17, "rev-vdW-DF2": 0.02, "RPBE": 0.65, "ωB97M-V": -0.18}, {"member": "β-ZrF₄(100)", "note": "F* + Hhfac → hfac* + HF. hfac is hexafluoroacetylacetonate. The surface after is in the lowest form that was found with the ligand on that atom, and not the path's own.", "r²SCAN+rVV10": -0.7, "rev-vdW-DF2": -0.4, "RPBE": 0.62, "HSE06-D3(BJ)": -0.58, "ωB97M-V": -0.74}, {"member": "β-ZrF₄(100) with one added ZrF₄ unit", "note": "F* + Hhfac → hfac* + HF. hfac is hexafluoroacetylacetonate. The surfaces before and after are each in the lowest form that was found with the ligand on that atom, and not the path's own. Any moves count from a rebuilt surface, 0.06 eV below the prepared one in r²SCAN+rVV10, in which the Zr atom has 6 F as neighbours. r²SCAN+rVV10 chose those forms, and in rev-vdW-DF2, RPBE and HSE06-D3(BJ) the path's own starting surface is lower. Its own record lists a doubt.", "r²SCAN+rVV10": -0.49, "rev-vdW-DF2": -0.49, "RPBE": -0.37, "HSE06-D3(BJ)": -0.62, "ωB97M-V": -0.53}], "agreement": {"margin": 0.03, "all methods but RPBE": {"on_each_member's_sign": {"agree": 3, "disagree": 0, "too_close_to_tell": 1}, "on_each_pair's_order": {"agree": 5, "disagree": 1}}, "all methods": {"on_each_member's_sign": {"agree": 1, "disagree": 3}, "on_each_pair's_order": {"agree": 3, "disagree": 2, "too_close_to_tell": 1}}, "rev-vdW-DF2 against r²SCAN+rVV10": {"on_each_member's_sign": {"agree": 3, "disagree": 0, "too_close_to_tell": 1}, "on_each_pair's_order": {"agree": 5, "disagree": 1}, "mean_difference": 0.165, "mean_absolute_difference_as_percent_of_the_mean_size": 38.6, "mean_absolute_difference_in_changes_between_members_as_percent_of_their_mean_size": 52.0}, "HSE06-D3(BJ) against r²SCAN+rVV10": {"on_each_member's_sign": {"agree": 4, "disagree": 0}, "on_each_pair's_order": {"agree": 5, "disagree": 1}, "mean_difference": 0.0, "mean_absolute_difference_as_percent_of_the_mean_size": 17.5, "mean_absolute_difference_in_changes_between_members_as_percent_of_their_mean_size": 45.2}, "ωB97M-V against r²SCAN+rVV10": {"on_each_member's_sign": {"agree": 4, "disagree": 0}, "on_each_pair's_order": {"agree": 6, "disagree": 0}, "mean_difference": -0.0375, "mean_absolute_difference_as_percent_of_the_mean_size": 8.8, "mean_absolute_difference_in_changes_between_members_as_percent_of_their_mean_size": 1.7}, "RPBE against r²SCAN+rVV10": {"on_each_member's_sign": {"agree": 1, "disagree": 3}, "on_each_pair's_order": {"agree": 3, "disagree": 2, "too_close_to_tell": 1}, "mean_difference": 0.762, "mean_absolute_difference_as_percent_of_the_mean_size": 178.4, "mean_absolute_difference_in_changes_between_members_as_percent_of_their_mean_size": 204.0}}}]}